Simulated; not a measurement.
{"formula": "Rb5AlMo4O16", "space_group": "P1", "property": "orbital make-up of the electronic states", "method": {"name": "r²SCAN, with Löwdin's projections of the states", "program": "our DFT code", "known_error": "In our tests on 61 crystals, our DFT code and VASP agreed within 0.05 eV on a centre and 1 point on a share nine times in ten, but another choice of orbitals often changes a share by 10 to 60% of itself, and typically moves a centre by 0.1 eV, or by 0.3 for an early metal's d and 0.7 for a metal's p."}, "notes": ["Our DFT code projects the states on free atoms' orbitals, made orthogonal by Löwdin's method, and our own script averages over energy, so counts and shares are approximate.", "A shell's centre is the mean energy of the middle 80% of its filled states, over all its element's atoms, and its marks are the means around their 10% and 90% points. Its count includes its share of the bonds, so a formally empty shell has one too.", "What a shell has below the lowest energy that is counted, as in the 2s bands of N, O and F, is left out, so its count can be short.", "Energies are from the valence-band top, and states are counted down to −12 eV, or −17 for Rb 4p. A shell may have gaps between its marks, so its centre is a mean and needn't be a level. Weight in a distant band can pull a mark far out, and the centre too.", "The shares of the highest filled and the lowest empty state are means over any states that are degenerate with them. Those within 0.3 eV can differ, since a flatter band nearby can outweigh that state.", "The rest of the states lies in shells that aren't named, such as most elements' outer s, or in no orbital, as between the atoms. Most metals' empty p shells aren't projected on, so their neighbours' counts and shares take in part of that weight.", "These states are calculated without spin–orbit coupling, which would split Rb 4p.", "The remaining notes are on the crystal's structure and ground state.", "In a wide-gap oxide of Ti, V, Nb, Ta, Mo or W, the gap in r²SCAN is typically 0 to 15% below the measured edge of absorption, by our tests."], "caution": "The crystal's structure or ground state is in some doubt; see the notes after the results.", "structure": {"cell": {"a": 5.996, "b": 8.44, "c": 10.602, "alpha": 70.2, "beta": 84.7, "gamma": 86.72}, "sites": [["Rb", "1a", 0, 0, 0], ["Rb", "1a", -0.0326, 0.4738, 0.1978], ["Rb", "1a", 0.0366, 0.5773, 0.8315], ["Rb", "1a", 0.4221, 0.6771, 0.2707], ["Rb", "1a", 0.5357, 0.3561, 0.7403], ["Al", "1a", 0.6103, 0.1313, 0.449], ["Mo", "1a", 0.0716, 0.1388, 0.6209], ["Mo", "1a", 0.5121, 0.7792, 0.9069], ["Mo", "1a", 0.5222, 0.2192, 0.1244], ["Mo", "1a", 0.8573, 0.7441, 0.446], ["O", "1a", 0.082, 0.7011, 0.5451], ["O", "1a", 0.0308, 0.9389, 0.728], ["O", "1a", 0.0471, 0.2684, 0.7177], ["O", "1a", 0.2658, 0.7075, 0.0139], ["O", "1a", 0.2637, 0.3002, 0.0635], ["O", "1a", 0.3499, 0.1621, 0.5312], ["O", "1a", 0.5314, 0.0047, 0.154], ["O", "1a", 0.4937, 0.0012, 0.8334], ["O", "1a", 0.5456, 0.676, 0.7865], ["O", "1a", 0.5734, 0.2627, 0.2814], ["O", "1a", 0.6931, 0.5664, 0.4893], ["O", "1a", 0.6813, 0.928, 0.4537], ["O", "1a", 0.7378, 0.7182, 0.0119], ["O", "1a", 0.7372, 0.3081, 0.0025], ["O", "1a", 0.8467, 0.1994, 0.5051], ["O", "1a", 0.9682, 0.7764, 0.2805]], "relaxed_in": "r²SCAN", "starting_structure": "a calculated one from the Alexandria database"}, "values": {"filled_shells": {"Rb 4p": {"electrons_per_atom": 6.0, "centre_eV": -8.68, "lower_mark_eV": -9.2, "upper_mark_eV": -8.3}, "Al 3p": {"electrons_per_atom": 0.6, "centre_eV": -4.16, "lower_mark_eV": -5.5, "upper_mark_eV": -2.0}, "Mo 4d": {"electrons_per_atom": 3.5, "centre_eV": -3.75, "lower_mark_eV": -5.1, "upper_mark_eV": -2.7}, "O 2p": {"electrons_per_atom": 4.8, "centre_eV": -2.19, "lower_mark_eV": -4.5, "upper_mark_eV": -0.5}}, "shares_within_0.3_eV_of_the_valence_band_top_percent": {"O 2p": 98, "the rest": 2}, "shares_within_0.3_eV_of_the_conduction_band_bottom_percent": {"Mo 4d": 55, "O 2p": 37, "Al 3p": 2, "the rest": 6}, "shares_of_the_highest_filled_state_percent": {"O 2p": 98, "the rest": 2}, "shares_of_the_lowest_empty_state_percent": {"Mo 4d": 55, "O 2p": 35, "Al 3p": 4, "the rest": 6}}, "ground_state": {"method": "r²SCAN", "program": "our DFT code", "energy_above_hull_meV_per_atom": 48, "magnetic_order": "none"}, "notes_on_the_results": {"notes": ["The highest energy at which Rb 4p holds most of the states is −8.24 eV, and the next band begins 1.75 eV above that.", "The remaining notes are on the crystal's structure and ground state.", "The crystal's relaxation moved far from the starting structure."]}, "run_times": {"this_property": ["Our DFT code, r²SCAN single point with density of states (26 atoms, 60 k-points, 420-point k-mesh for the density of states): 5.2 min on 16 vCPUs (Intel Xeon)."]}}